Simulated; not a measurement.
{"formula": "Gd3NiAlS7", "space_group": "P6_3", "property": "effective masses", "method": {"name": "r²SCAN without spin–orbit coupling or phonons, as the bare bands' conductivity masses, averaged over each edge's carriers at 300 K", "program": "The DFT code and BoltzTraP2 26.3.1", "known_error": "We have no test on magnets or on bands as narrow as its electrons' and holes', whose masses depend strongly on the functional, and whose real carriers often hop as small polarons."}, "notes": ["A carrier's mass is the harmonic mean over directions.", "The distance to the next band is the least at one k-point, among the states within 0.1 eV of the edge.", "The masses are averaged over magnetic domains.", "Spin–orbit coupling on its heavy atoms can change the masses markedly.", "The moments are held in their order, which a real crystal may have lost at 300 K. Another order, even of nearly the same energy, can halve or double a heavy mass.", "The remaining notes are on the crystal's structure and ground state.", "r²SCAN can choose the wrong magnetic order, or give one to a crystal that really has none."], "caution": "Some of these results are doubtful; see the notes after them.", "values": {"electron_mass_mₑ": 7.2, "electron_masses_by_direction_mₑ": {"in the ab plane": 8.7, "along c": 5.3}, "electron_density_of_states_mass_mₑ": 5.6, "effective_density_of_conduction_states_at_300_K_per_cm3": 3.3e+20, "distance_to_the_next_conduction_band_of_its_spin_eV": 0.0, "hole_mass_mₑ": 3.8, "hole_masses_by_direction_mₑ": {"in the ab plane": 4.6, "along c": 2.9}, "hole_density_of_states_mass_mₑ": 4.1, "effective_density_of_valence_states_at_300_K_per_cm3": 2.1e+20, "distance_to_the_next_valence_band_of_its_spin_eV": 0.0}, "structure": {"cell": {"a": 9.657, "c": 6.162}, "sites": [["Gd", "6c", 0.1553, 0.3765, 0], ["Ni", "2a", 0, 0, 0.3317], ["Al", "2b", "1/3", "2/3", 0.4248], ["S", "2b", "1/3", "2/3", 0.7862], ["S", "6c", 0.0912, 0.5686, 0.274], ["S", "6c", 0.0988, 0.2296, 0.5916]], "relaxed_in": "r²SCAN", "starting_structure": "a calculated one from the Open Quantum Materials Database"}, "ground_state": {"method": "r²SCAN", "program": "dft", "energy_above_hull_meV_per_atom": 0, "magnetic_order": "antiferromagnetic"}, "notes_on_the_results": {"notes": ["Two bands of one spin meet at the conduction bottom, to within 5 meV.", "The gap of these bands, 1.60 eV, is well under HSE06's, 2.90, but HSE06 can overstate the gaps of such compounds, so either may be the nearer.", "The magnetic cell is twice as large as the crystal's primitive cell. That folds the bands, so the next band can be the same one, brought from another wavevector.", "The remaining notes are on the crystal's structure and ground state.", "Without a U, the gap in r²SCAN of a compound with moments on an open d shell can be several times too narrow."]}, "run_times": {"this_property": ["r²SCAN single point with band energies, 12 runs (48 atoms, 48 k-points, spin-polarised): from 98 s (bands at 1 k-point) to 8.1 min (bands at 155 k-points) on 16 vCPUs (AMD EPYC), summing to 64 min.", "BoltzTraP2, band interpolation and Boltzmann transport (48 atoms, 20 bands, 407 irreducible k-points): 11 s on 4 vCPUs (Intel Xeon).", "Together these used 17 vCPU-hours."]}}